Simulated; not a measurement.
{"case": "Be in place of Ga at the interface of Pt(001) on GaAs(001)", "method": "The results below are calculated by density functional theory, and not measured. Each follows the name of its functional. The learned potential PET-MAD relaxed 66 starting structures. From its lowest and displacements of the best, r²SCAN in our DFT code (PAW, 500 eV, Gaussian smearing of 0.1 eV) relaxed 13 to 0.02 eV/Å on a shifted 3×3 k-mesh, and gave the listed sites' values on 5×5. The slab has a dipole correction. Its two ends are held, at the distance that PET-MAD's relaxation or else the clean cell gave, unless r²SCAN's stress across it was over 0.3 GPa and so reset that. HSE06, also in our DFT code, ran on the whole cell at r²SCAN's structures. Its value is its difference from r²SCAN on 2×2, added to r²SCAN's. Taking that on 2×2 with another shift instead moves the energies and shifts that are given by up to 0.05 eV. For 3 of HSE06's sites our DFT code warned that a state with a gap or unpaired electrons might lie lower, which wasn't pursued. Band edges are the bulk crystal's in the same functional, placed in the cell by the potential at its atoms. For the lower density, only each region's lowest site, and any undistorted rival of a distorted one, were relaxed again by r²SCAN in a wider cell, with spin where they had it and values on 3×3. The meshes leave a change of under about 0.03 eV between the densities unresolved. A site has spin only where a moment is given. Nothing has spin–orbit coupling.", "check_against_measurements": "Too few measurements were found to check this method on compounds: r²SCAN missed 5 measured shifts of the barrier, all but one by hydrogen at an unknown density, by 0.06 eV (root mean square), against 0.14 eV for guessing no change. At contacts on Si and Ge the same method failed its checks of both segregation energies and shifts. No measurement tested a segregation or partition energy at a contact on a compound, which site is lowest, the barriers themselves, or any value in HSE06 or at the lower density.", "numerical_checks": "In 24 cases at contacts, r²SCAN single points in VASP came within 0.08 eV of our DFT code's for one segregation energy each and any shift, and a finer k-mesh moved those by up to 0.04 eV. A longer search found no lower site for that energy but for a form of Se in Si that only a dense sheet can take. A slab thinner by a fifth moved four dopants' energies at one contact by up to 0.07 eV from the semiconductor's interior and 0.13 eV from the metal's.", "limits": "This is one ordered interface at 0 K, with one dopant atom in each cell. It has no steps, dislocations, vacancies, clusters or second phases, which can dominate a real sample, and nothing tests whether so much of the dopant would dissolve.", "interface": "Calculated figures here are r²SCAN's, unless another method is named. Pt (fcc, space group Fm-3m, with a = 3.94 Å before straining) is laid with its (001) face on GaAs(001), and its [1 0 0] direction along the semiconductor's [1 1 0]. The semiconductor has r²SCAN's own lattice, and the contact is strained to fit it, by +1.7% both along that direction and across it. That leaves it under a mean tension of 1.9 GPa, which a relaxed film lacks. That stress lowers a dopant's energy inside the contact by about 0.06 eV for each 5 Å³ that it adds, and does the opposite for one that shrinks the crystal. This orientation was picked because it fits a small cell, and needn't be the one in which a real film grows. The GaAs ends in a plane of 4 Ga. The next plane has 8 Pt, and the one over it 8 Pt. The bonds from the semiconductor to the contact, up to 1.2 times the sum of the covalent radii, are 16 Ga–Pt of 2.54 to 2.59 Å and 2 As–Pt of 2.69 Å. The slab has 30 Å of the semiconductor under 16 Å of the contact. The contact's far face is held on the strained crystal's sites, and is bare. The clean slab is calculated without spin, though r²SCAN would give the contact moments of up to 0.4 μB an atom, which the real metal lacks. Hydrogen closes 6 of the 8 bonds of the semiconductor's far face, and lone pairs fill the rest. The learned potential PET-MAD searched over where each crystal ends and how the two lie, with single atoms of Pt added or removed, and r²SCAN relaxed 10 of its lowest structures. The lowest of those was taken, with chemical potentials in the middle of their range. Short anneals with that potential then found no lower arrangement of the same atoms. The search may have missed a lower structure, and kept only abrupt ones, so any mixing or further reaction of the two crystals is left out. The structure wasn't compared with a measured one.", "definitions": "The segregation energy is that of the cell with Be on the lowest site found at the interface, less that with it on the lowest found in one side's interior, both in place of Ga. It is negative where the dopant prefers the interface, which reaches from about 4.0 Å under the boundary to 3.7 Å over it. The boundary is the height at which GaAs, below, meets Pt. The energies in sites count from that lowest site at the interface. Every cell is neutral and has one dopant, so in an interior too the dopants form a sheet. Its carriers can pass to the other side, 1 to 2 nm away, so that reference isn't a bulk crystal's at a set Fermi level. The shift is the doped cell's barrier for electrons less the clean cell's, from the electrostatic potential at the deep atoms of each side, so that it includes any band bending in the first 1 to 2 nm. The barrier for holes changes by as much the other way. A barrier lies between the Fermi level and a band edge of bulk GaAs, and is negative where the Fermi level is in that band. It wasn't tried in place of As or Pt or as an interstitial, where it may lie lower.", "warnings": ["HSE06 had a coarse k-mesh here, on which other contacts' shifts were up to about 0.1 eV off.", "Some of these results are doubtful; see the notes after them."], "dopant_density_in_1e14_per_cm2": 1.56, "segregation_energy_eV": {"from the interior of GaAs": {"r2SCAN": -0.45, "HSE06": -0.57}}, "electron_barrier_shift_eV": {"r2SCAN": -0.04, "HSE06": -0.07}, "lowest_site_at_the_interface": {"relaxed_in": "r2SCAN", "place": "the first atomic layer of GaAs", "sort": "in place of Ga", "height_over_the_boundary_A": -0.6, "neighbours": "4 Pt at 2.28 to 2.42 Å and 2 As at 2.33 to 2.34 Å", "replaces_atom": 82}, "barriers_eV": {"r2SCAN": {"clean": {"for electrons": 0.59, "for holes": 0.37}, "doped": {"for electrons": 0.55, "for holes": 0.41}}, "HSE06": {"clean": {"for electrons": 0.84, "for holes": 0.51}, "doped": {"for electrons": 0.77, "for holes": 0.58}}}, "at_a_lower_density_in_r2SCAN": {"dopant_density_in_1e14_per_cm2": 0.78, "segregation_energy_eV": {"from the interior of GaAs": -0.26}, "electron_barrier_shift_eV": 0.01, "neighbours_at_the_interface": "4 Pt at 2.30 to 2.43 Å and 2 As at 2.34 to 2.35 Å"}, "sites": [{"relaxed_in": "r2SCAN", "place": "the interior of GaAs", "sort": "in place of Ga", "height_over_the_boundary_A": -15.0, "neighbours": "4 As at 2.29 Å", "replaces_atom": 39, "counts_as_the_interface": false, "energy_eV": {"r2SCAN": 0.45, "HSE06": 0.57}, "raises_the_upper_ends_levels_against_the_lowers_by_eV": {"r2SCAN": -0.43}}, {"relaxed_in": "r2SCAN", "place": "the seventh atomic layer of GaAs", "sort": "in place of Ga", "height_over_the_boundary_A": -9.3, "neighbours": "4 As at 2.29 Å", "replaces_atom": 43, "counts_as_the_interface": false, "energy_eV": {"r2SCAN": 0.32}, "raises_the_upper_ends_levels_against_the_lowers_by_eV": {"r2SCAN": -0.38}}, {"relaxed_in": "r2SCAN", "place": "the third atomic layer of GaAs", "sort": "in place of Ga", "height_over_the_boundary_A": -3.8, "neighbours": "4 As at 2.26 to 2.27 Å", "replaces_atom": 80, "counts_as_the_interface": true, "energy_eV": {"r2SCAN": 0.04, "HSE06": 0.04}, "electron_barrier_shift_eV": {"r2SCAN": 0.3, "HSE06": 0.37}}, {"relaxed_in": "r2SCAN", "place": "the third atomic layer of GaAs", "sort": "in place of Ga", "height_over_the_boundary_A": -3.5, "neighbours": "4 As at 2.31 Å", "replaces_atom": 100, "counts_as_the_interface": true, "energy_eV": {"r2SCAN": 0.12}, "electron_barrier_shift_eV": {"r2SCAN": 0.31}}, {"relaxed_in": "r2SCAN", "place": "the first atomic layer of GaAs", "sort": "in place of Ga", "height_over_the_boundary_A": -0.6, "neighbours": "4 Pt at 2.28 to 2.42 Å and 2 As at 2.33 to 2.34 Å", "replaces_atom": 82, "counts_as_the_interface": true, "energy_eV": {"r2SCAN": 0.0, "HSE06": 0.0}, "electron_barrier_shift_eV": {"r2SCAN": -0.04, "HSE06": -0.07}}], "change_in_an_electrons_potential_energy": {"about": "In r²SCAN, with the dopant on that lowest site: the median over the other atoms in slices of 4 Å, against the deep atoms of GaAs.", "height_over_the_boundary_A": [-30, -26, -22, -18, -14, -10, -7, -2, 2, 6, 9, 13, 16], "eV": [0.0, 0.0, 0.0, 0.0, 0.0, 0.0, 0.0, 0.01, 0.05, 0.04, 0.04, 0.04, 0.04]}, "structures": {"about": "Cartesian positions in Å, both relaxed in r²SCAN. The doped one has the lowest site at the interface, and began from PET-MAD's relaxed structure. Atoms count from 1.", "cell": [[8.0141, 0.0, 0.0], [0.0, 8.0141, 0.0], [0.0, 0.0, 60.8403]], "boundary_z": 38.16, "held_atoms": [1, 2, 8, 9, 15, 16, 22, 23, 29, 30, 31, 32, 33, 34, 123, 124, 129, 130, 135, 136, 141, 142, 147, 148, 153, 154, 159, 160, 165, 166], "clean": ["As 1.995 0.055 7.341", "Ga 4.171 4.026 8.948", "As 3.997 6.024 10.361", "Ga 6.001 1.984 11.778", "As 6.001 4.008 13.180", "Ga -0.001 0.003 14.614", "As 8.004 2.006 16.031", "As 1.994 3.874 7.729", "Ga 3.824 0.018 8.948", "As 3.997 2.017 10.360", "Ga 6.001 6.032 11.780", "As 6.001 0.002 13.211", "Ga 7.995 4.010 14.614", "As 8.004 6.013 16.031", "As 6.002 7.880 7.730", "Ga 7.831 4.026 8.948", "As 8.005 6.025 10.361", "Ga 1.994 2.025 11.780", "As 1.994 4.009 13.212", "Ga 3.989 0.003 14.614", "As 3.998 2.006 16.031", "As 6.001 4.060 7.341", "Ga 0.165 0.019 8.948", "As 8.005 2.018 10.361", "Ga 1.994 5.991 11.779", "As 1.994 0.001 13.181", "Ga 4.007 4.010 14.614", "As 3.998 6.013 16.031", "H 1.994 6.561 7.213", "H 1.994 4.654 6.445", "H 1.993 2.507 7.095", "H 6.002 6.513 7.095", "H 6.001 0.646 6.446", "H 6.001 2.552 7.217", "Ga 1.994 6.011 17.447", "As 1.994 0.003 18.863", "Ga 3.996 4.010 20.285", "As 3.994 6.013 21.703", "Ga 6.001 2.006 23.114", "As 6.001 4.010 24.529", "Ga 7.995 0.003 25.956", "As 7.990 2.006 27.374", "Ga 1.994 6.013 28.763", "As 1.994 0.003 30.169", "Ga 3.955 4.010 31.629", "Ga 1.994 2.009 17.448", "As 1.994 4.010 18.867", "Ga 3.994 0.003 20.285", "As 3.994 2.006 21.702", "Ga 6.001 6.014 23.114", "As 6.001 0.003 24.530", "Ga 7.995 4.010 25.956", "As 7.990 6.013 27.374", "Ga 1.994 2.006 28.763", "As 1.994 4.010 30.169", "Ga 3.955 0.003 31.629", "Ga 6.001 6.016 17.451", "As 6.001 0.003 18.871", "Ga 8.005 4.010 20.285", "As 8.007 6.013 21.703", "Ga 1.994 2.007 23.127", "As 1.994 4.010 24.548", "Ga 4.006 0.003 25.956", "As 4.012 2.006 27.374", "Ga 6.001 6.013 28.821", "As 6.001 0.003 30.251", "Ga 0.032 4.010 31.629", "Ga 6.001 2.004 17.450", "As 6.001 4.010 18.867", "Ga 8.007 0.003 20.285", "As 8.007 2.006 21.702", "Ga 1.994 6.013 23.127", "As 1.994 0.003 24.547", "Ga 4.006 4.010 25.956", "As 4.012 6.013 27.374", "Ga 6.001 2.006 28.821", "As 6.001 4.010 30.251", "Ga 0.032 0.003 31.629", "As 3.927 6.013 33.047", "Ga 6.000 2.006 34.329", "As 6.000 4.010 35.696", "Ga 7.819 0.003 37.338", "Pt 7.984 2.006 38.904", "Pt 6.000 2.006 40.954", "Pt 3.981 2.006 42.836", "Pt 3.919 0.003 40.898", "Pt 1.993 0.003 42.835", "Pt 1.993 0.002 38.725", "As 3.927 2.006 33.047", "Ga 6.000 6.013 34.329", "As 6.000 0.003 35.696", "Ga 7.819 4.010 37.338", "Pt 7.983 6.014 38.904", "Pt 6.000 6.013 40.954", "Pt 3.981 6.014 42.836", "Pt 3.919 4.010 40.898", "Pt 1.993 4.010 42.835", "Pt 1.993 4.011 38.725", "As 0.059 6.013 33.047", "Ga 1.993 2.006 34.605", "As 1.993 4.010 36.041", "Ga 4.181 0.003 37.338", "Pt 4.016 2.006 38.904", "Pt 1.993 2.006 40.847", "Pt 0.005 2.006 42.836", "Pt 0.067 0.003 40.898", "Pt 6.000 0.003 42.812", "Pt 6.000 0.003 39.110", "As 0.059 2.006 33.047", "Ga 1.993 6.013 34.606", "As 1.993 0.003 36.041", "Ga 4.181 4.010 37.338", "Pt 4.017 6.013 38.904", "Pt 1.993 6.013 40.847", "Pt 0.005 6.014 42.836", "Pt 0.067 4.010 40.898", "Pt 6.000 4.010 42.812", "Pt 6.000 4.010 39.110", "Pt 6.000 2.006 44.730", "Pt 4.005 2.006 46.669", "Pt 1.993 2.007 48.607", "Pt 8.002 2.007 50.527", "Pt 6.000 2.006 52.421", "Pt 3.997 2.006 54.340", "Pt 3.995 0.003 44.751", "Pt 1.993 0.003 46.679", "Pt 8.006 0.003 48.605", "Pt 6.000 0.003 50.523", "Pt 3.996 0.003 52.421", "Pt 1.993 0.003 54.340", "Pt 6.000 6.014 44.730", "Pt 4.005 6.014 46.669", "Pt 1.993 6.014 48.607", "Pt 8.002 6.014 50.527", "Pt 6.000 6.014 52.421", "Pt 3.997 6.014 54.340", "Pt 3.995 4.010 44.751", "Pt 1.993 4.010 46.679", "Pt 8.006 4.010 48.605", "Pt 6.000 4.010 50.523", "Pt 3.996 4.010 52.421", "Pt 1.993 4.010 54.340", "Pt 1.993 2.006 44.754", "Pt 7.995 2.006 46.669", "Pt 6.000 2.007 48.611", "Pt 3.997 2.007 50.527", "Pt 1.993 2.006 52.421", "Pt 8.004 2.006 54.340", "Pt 8.005 0.003 44.751", "Pt 6.000 0.003 46.675", "Pt 3.994 0.003 48.605", "Pt 1.993 0.003 50.526", "Pt 8.004 0.003 52.421", "Pt 6.000 0.003 54.340", "Pt 1.993 6.014 44.754", "Pt 7.995 6.014 46.669", "Pt 6.000 6.014 48.611", "Pt 3.997 6.014 50.527", "Pt 1.993 6.014 52.421", "Pt 8.004 6.014 54.340", "Pt 8.005 4.010 44.751", "Pt 6.000 4.010 46.675", "Pt 3.994 4.010 48.605", "Pt 1.993 4.010 50.526", "Pt 8.004 4.010 52.421", "Pt 6.000 4.010 54.340"], "doped": ["As 1.995 0.055 7.522", "Ga 4.171 4.026 9.129", "As 3.997 6.024 10.543", "Ga 6.001 1.984 11.961", "As 6.000 4.007 13.364", "Ga -0.002 0.002 14.799", "As 8.003 2.006 16.217", "As 1.994 3.874 7.911", "Ga 3.824 0.018 9.129", "As 3.997 2.017 10.543", "Ga 6.001 6.032 11.963", "As 6.000 0.001 13.396", "Ga 7.994 4.009 14.798", "As 8.003 6.012 16.217", "As 6.002 7.880 7.911", "Ga 7.831 4.026 9.129", "As 8.004 6.025 10.543", "Ga 1.994 2.024 11.963", "As 1.993 4.008 13.396", "Ga 3.988 0.002 14.799", "As 3.997 2.006 16.217", "As 6.001 4.060 7.523", "Ga 0.165 0.019 9.129", "As 8.005 2.018 10.543", "Ga 1.993 5.991 11.962", "As 1.993 0.000 13.365", "Ga 4.006 4.009 14.798", "As 3.997 6.012 16.217", "H 1.994 6.561 7.395", "H 1.994 4.654 6.627", "H 1.993 2.507 7.276", "H 6.002 6.513 7.277", "H 6.001 0.646 6.627", "H 6.001 2.552 7.399", "Ga 1.993 6.009 17.635", "As 1.993 0.001 19.050", "Ga 3.996 4.008 20.475", "As 3.994 6.013 21.892", "Ga 5.999 2.002 23.307", "As 5.999 4.008 24.719", "Ga 7.999 0.001 26.156", "As 7.994 2.011 27.569", "Ga 1.993 5.998 28.970", "As 1.992 0.001 30.355", "Ga 3.983 4.008 31.864", "Ga 1.993 2.008 17.635", "As 1.993 4.009 19.056", "Ga 3.994 0.001 20.472", "As 3.994 2.003 21.892", "Ga 6.000 6.014 23.307", "As 6.000 0.001 24.729", "Ga 7.995 4.008 26.144", "As 7.993 6.005 27.569", "Ga 1.994 2.017 28.969", "As 1.998 4.008 30.408", "Ga 3.959 0.002 31.803", "Ga 6.000 6.014 17.637", "As 5.999 0.002 19.057", "Ga 8.003 4.008 20.474", "As 8.004 6.013 21.891", "Ga 1.991 2.004 23.314", "As 1.991 4.008 24.732", "Ga 3.998 0.001 26.150", "As 4.002 2.009 27.563", "Ga 5.994 6.008 29.001", "As 5.995 0.000 30.418", "Ga -0.002 4.007 31.832", "Ga 6.000 2.003 17.636", "As 5.999 4.008 19.054", "Ga 8.005 0.001 20.472", "As 8.004 2.004 21.891", "Ga 1.991 6.012 23.314", "As 1.990 0.001 24.736", "Ga 4.001 4.008 26.141", "As 4.002 6.006 27.563", "Ga 5.995 2.007 29.001", "As 5.990 4.008 30.434", "Ga 0.019 0.002 31.796", "As 3.954 6.045 33.256", "Ga 6.002 1.937 34.597", "As 6.000 4.011 35.819", "Be 7.981 0.002 37.578", "Pt 7.991 1.997 38.944", "Pt 5.997 1.949 40.930", "Pt 3.987 1.997 42.832", "Pt 3.975 0.003 40.882", "Pt 1.990 0.004 42.834", "Pt 1.927 0.001 38.782", "As 3.954 1.973 33.257", "Ga 6.004 6.083 34.594", "As 6.157 0.003 36.116", "Ga 7.833 4.008 37.415", "Pt 7.992 6.022 38.944", "Pt 5.997 6.072 40.931", "Pt 3.987 6.024 42.833", "Pt 3.923 4.011 40.932", "Pt 1.994 4.011 42.850", "Pt 1.989 4.009 38.795", "As 0.021 6.031 33.228", "Ga 1.975 1.987 34.740", "As 1.993 4.008 36.130", "Ga 4.014 0.001 37.348", "Pt 4.005 1.999 38.948", "Pt 1.992 1.988 40.878", "Pt -0.004 2.003 42.836", "Pt 0.005 0.004 40.894", "Pt 6.000 0.003 42.838", "Pt 6.062 0.001 38.815", "As 0.019 1.985 33.230", "Ga 1.976 6.029 34.740", "As 1.825 0.002 36.171", "Ga 4.165 4.009 37.414", "Pt 4.007 6.021 38.948", "Pt 1.992 6.034 40.878", "Pt -0.004 6.019 42.837", "Pt 0.060 4.010 40.942", "Pt 5.996 4.011 42.804", "Pt 6.003 4.010 39.155", "Pt 5.997 2.007 44.736", "Pt 4.002 2.010 46.672", "Pt 1.992 2.008 48.609", "Pt 8.004 2.007 50.527", "Pt 6.000 2.007 52.421", "Pt 3.997 2.007 54.340", "Pt 3.994 0.004 44.760", "Pt 1.991 0.004 46.680", "Pt 8.003 0.003 48.606", "Pt 6.000 0.003 50.527", "Pt 3.996 0.003 52.421", "Pt 1.993 0.003 54.340", "Pt 5.997 6.014 44.736", "Pt 4.002 6.011 46.672", "Pt 1.992 6.013 48.609", "Pt 8.004 6.014 50.527", "Pt 6.000 6.014 52.421", "Pt 3.997 6.014 54.340", "Pt 3.997 4.010 44.748", "Pt 1.993 4.010 46.676", "Pt 8.004 4.010 48.607", "Pt 5.999 4.010 50.524", "Pt 3.996 4.010 52.421", "Pt 1.993 4.010 54.340", "Pt 1.994 2.003 44.753", "Pt 7.997 2.011 46.671", "Pt 6.000 2.006 48.613", "Pt 3.996 2.007 50.527", "Pt 1.993 2.007 52.421", "Pt 8.004 2.007 54.340", "Pt 8.003 0.004 44.758", "Pt 6.001 0.004 46.679", "Pt 3.996 0.003 48.605", "Pt 1.993 0.003 50.525", "Pt 8.004 0.003 52.421", "Pt 6.000 0.003 54.340", "Pt 1.994 6.018 44.753", "Pt 7.997 6.010 46.671", "Pt 6.000 6.014 48.613", "Pt 3.996 6.014 50.527", "Pt 1.993 6.014 52.421", "Pt 8.004 6.014 54.340", "Pt 8.001 4.011 44.749", "Pt 5.999 4.011 46.673", "Pt 3.995 4.010 48.607", "Pt 1.993 4.010 50.527", "Pt 8.004 4.010 52.421", "Pt 6.000 4.010 54.340"]}, "notes_on_the_results": {"warnings": ["In r²SCAN a site in the third atomic layer of GaAs is only 0.04 eV over the interface's lowest and gives a shift of +0.30 eV, so the shift hangs on which is taken.", "In r²SCAN a site about halfway to the interior of GaAs differs from the like site there by −0.12 eV, so that reference depends on its depth or its neighbours.", "In r²SCAN the segregation energy from GaAs changes by +0.19 eV at the lower density, so the main value isn't a lone dopant's."]}, "run_times": ["r²SCAN relaxation in our DFT code, 15 runs (166 atoms): 454 to 1,612 s each on 16 vCPUs (AMD EPYC).", "search of the dopant's sites with the learned potential PET-MAD (166 atoms): 153 s on 16 vCPUs (Intel Xeon).", "r²SCAN single point in our DFT code, 13 runs (166 to 332 atoms): 329 to 2,171 s each on 32 vCPUs (AMD EPYC).", "HSE06 single point in our DFT code, 4 runs (166 atoms): 435 to 600 s each on 32 vCPUs (AMD EPYC).", "r²SCAN single point in our DFT code, 8 runs (166 atoms): 158 to 244 s each on 16 vCPUs (AMD EPYC).", "run in our DFT code that needed a larger machine, 4 runs (166 atoms): 502 to 789 s each on 32 vCPUs (AMD EPYC).", "run in our DFT code that needed a larger machine, 2 runs (166 atoms): 490 to 579 s each on 60 vCPUs (AMD EPYC, Intel Xeon).", "HSE06 single point in our DFT code, 4 runs (166 atoms): 376 to 616 s each on 60 vCPUs (AMD EPYC, Intel Xeon).", "r²SCAN relaxation in our DFT code, 3 runs (332 atoms): 734 to 863 s each on 32 vCPUs (AMD EPYC).", "r²SCAN band edges of a bulk crystal in our DFT code, 2 runs (2 atoms): 5 to 7 s each on 16 vCPUs (AMD EPYC).", "HSE06 band edges of a bulk crystal in our DFT code (2 atoms): 8 s on 16 vCPUs (AMD EPYC)."]}